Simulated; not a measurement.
{"formula": "SrNbO2N", "space_group": "Ima2", "property": "Seebeck coefficient against doping and temperature", "of": {"carriers": "electrons"}, "method": {"name": "Boltzmann equation at a constant relaxation time, on r²SCAN's bands with spin–orbit coupling", "program": "The DFT code and BoltzTraP2 26.3.1", "known_error": "In our tests on 18 doped crystals with gaps under 1 eV in r²SCAN, it missed 76 measured coefficients by 24 μV/K in the median, and nine in ten by under 100."}, "notes": ["BoltzTraP2 interpolated the bands from 590 k-points that symmetry leaves distinct, and misses further points near the edges by about 1 meV.", "Each mass is that of one parabolic band with as many electrons and the same conductivity or Seebeck coefficient. Those are of the electrons alone, and count the undoped crystal's own among them.", "While one sign of carrier conducts, the coefficient depends on how the relaxation time changes with energy, and not on its length. The second set of values has scattering in proportion to the density of states, which in doped crystals missed measurements by more, nearly always falling short, and sometimes had the wrong sign.", "Doping only moves the Fermi level in the static crystal's bands, which is crude at 10²¹ per cm³. Phonon drag and polarons are left out, and whether the crystal can be so doped or so heated isn't calculated."], "caution": "Some of these results are doubtful; see the notes after them.", "structure": {"cell": {"a": 5.705, "b": 5.731, "c": 8.059}, "sites": [["Sr", "4b", 0.25, 0.2464, 0], ["Nb", "4b", 0.25, 0.7353, 0.2469], ["O", "4a", 0, 0, 0.1993], ["O", "4b", 0.25, 0.6947, 0.9823], ["N", "4a", 0, 0, 0.7576]], "relaxed_in": "r²SCAN", "starting_structure": "a calculated one from the Open Quantum Materials Database"}, "values": {"net_doping_per_cm3": [1e+18, 1e+19, 1e+20, 1e+21], "seebeck_coefficient_microvolt_per_K": {"300 K": [-470, -276, -112, -29], "600 K": [-563, -367, -181, -64], "900 K": [-374, -418, -233, -100]}, "seebeck_coefficient_with_scattering_by_density_of_states_microvolt_per_K": {"300 K": [-410, -219, -70, 23], "600 K": [-505, -309, -132, 12], "900 K": [-449, -358, -172, -13]}, "seebeck_coefficient_by_axis_microvolt_per_K": {"a": {"300 K": [-470, -276, -112, -21], "600 K": [-561, -365, -178, -49], "900 K": [-310, -409, -224, -79]}, "b": {"300 K": [-470, -276, -114, -26], "600 K": [-565, -369, -182, -58], "900 K": [-496, -421, -232, -93]}, "c": {"300 K": [-446, -252, -88, -140], "600 K": [-602, -410, -264, -211], "900 K": [-729, -615, -439, -241]}}, "conductivity_over_relaxation_time_1e18_per_ohm_m_s": {"300 K": [0.079, 0.79, 7.7, 52], "600 K": [0.075, 0.75, 7.2, 51], "900 K": [0.12, 0.69, 6.6, 49]}, "conductivity_over_relaxation_time_by_axis_1e18_per_ohm_m_s": {"a": {"300 K": [0.16, 1.6, 15, 95], "600 K": [0.15, 1.5, 14, 91], "900 K": [0.24, 1.3, 13, 85]}, "b": {"300 K": [0.078, 0.78, 7.6, 54], "600 K": [0.074, 0.74, 7.2, 52], "900 K": [0.11, 0.69, 6.6, 49]}, "c": {"300 K": [0.0034, 0.033, 0.26, 8.5], "600 K": [0.0029, 0.029, 0.28, 11], "900 K": [0.0071, 0.048, 0.53, 15]}}, "undoped_seebeck_coefficient_microvolt_per_K": {"600 K": -178, "900 K": -131}, "undoped_seebeck_coefficient_with_scattering_by_density_of_states_microvolt_per_K": {"600 K": -549, "900 K": -359}, "undoped_seebeck_coefficient_by_axis_microvolt_per_K": {"a": {"600 K": -54, "900 K": -30}, "b": {"600 K": -522, "900 K": -382}, "c": {"600 K": -515, "900 K": -678}}, "undoped_conductivity_over_relaxation_time_1e18_per_ohm_m_s": {"600 K": 0.0033, "900 K": 0.09}, "undoped_conductivity_over_relaxation_time_by_axis_1e18_per_ohm_m_s": {"a": {"600 K": 0.0073, "900 K": 0.2}, "b": {"600 K": 0.0025, "900 K": 0.069}, "c": {"600 K": 0.0001, "900 K": 0.0043}}, "undoped_carriers_of_each_sign_per_cm3": {"600 K": 2.7e+16, "900 K": 8.2e+17}, "fermi_level_above_the_conduction_band_bottom_eV": {"300 K": [-0.07, -0.01, 0.09, 0.36], "600 K": [-0.21, -0.09, 0.06, 0.34], "900 K": [-0.34, -0.18, 0.01, 0.32]}, "conductivity_mass_in_electron_masses": {"300 K": [0.36, 0.36, 0.37, 0.54], "600 K": [0.38, 0.38, 0.39, 0.55], "900 K": [0.41, 0.41, 0.43, 0.57]}, "seebeck_mass_in_electron_masses": {"300 K": [0.83, 0.84, 0.89, 0.97], "600 K": [0.86, 0.86, 0.87, 1.1], "900 K": [0.9, 0.9, 0.91, 1.2]}, "highest_power_factor_over_relaxation_time_1e10_W_per_m_K2_s": {"300 K": 9.6, "600 K": 24, "900 K": 49}, "doping_at_that_power_factor_per_cm3": {"300 K": 9e+19, "600 K": 2e+20, "900 K": 1e+21}, "seebeck_coefficient_at_that_power_factor_microvolt_per_K": {"300 K": -118, "600 K": -147, "900 K": -100}, "gap_of_these_bands_eV": 0.86}, "ground_state": {"method": "r²SCAN", "program": "dft", "energy_above_hull_meV_per_atom": 10, "magnetic_order": "none"}, "notes_on_the_results": {"notes": ["The undoped crystal's own electrons and holes change the coefficient by 10 μV/K or more up to 10¹⁸ per cm³ at 900 K, and the second set's often at heavier doping and lower temperature too. Those values hang on the gap, and on giving electrons and holes the same relaxation time. r²SCAN usually makes a gap too narrow. HSE06 gives these bands a gap of 1.37 eV.", "The bands have a gap of 0.86 eV, against a gap of 0.86 eV without spin–orbit coupling.", "Within 0.3 eV of their bottom, the conduction bands have minima at Γ (one valley) and at Γ (one valley, 0.30 eV higher).", "The undoped values hang on the gap, and the coefficient above all on the assumption that electrons and holes have the same relaxation time. At 600 K they hold only for a perfect crystal, since a real one's defects can outnumber so few carriers. At 300 K the gap is too wide for the sums to give them.", "The values without an axis are for grains of all orientations side by side. It can conduct under 5% as well along c as it does at best, so the coefficient there is of little use, and a few carriers of the other sign can set it.", "The highest power factor is sought among the dopings of 10¹⁷ to 10²¹ per cm³ that give the coefficient the carriers' own sign, and leave the Fermi level within 0.5 eV of the gap. At 900 K it is still rising at one of those limits.", "The remaining notes are on the crystal's structure and ground state.", "The crystal's relaxation began in space group C2 with 10 atoms in the primitive cell, and ended within 0.03 Å of the higher symmetry of space group Ima2.", "The crystal lies 10 meV per atom above another structure of this formula, one from OQMD in space group Ima2 too but with its atoms arranged differently.", "At its size, the gap in r²SCAN is typically 20 to 40% too narrow, by our tests, and can be under half the real one."]}, "run_times": {"this_property": ["r²SCAN+SOC single point with band energies, 3 runs (10 atoms, 5×5×5 k-mesh): from 32 s (bands at 91 k-points) to 78 s (bands at 261 k-points) on 16 vCPUs, summing to 2.8 min.", "BoltzTraP2, band interpolation and Boltzmann transport (10 atoms, 12 bands, 590 irreducible k-points): 8 s on 4 vCPUs (Intel Xeon).", "BoltzTraP2, band interpolation and search for valleys (10 atoms, 12 bands, 590 irreducible k-points): 5 s on 4 vCPUs (Intel Xeon).", "Together these used 45 vCPU-minutes."]}}